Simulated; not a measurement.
{"formula": "Cu3PSe4", "space_group": "Pmn2_1", "property": "band gap under pressure", "method": {"name": "r²SCAN, from cells of slightly less and more volume with the shape and atoms relaxed, at 0 K", "program": "dft", "known_error": "In our tests of r²SCAN on nine mostly stiff crystals without moments, the gap's dE/d ln V was on average 1.0 eV from the measured one and its dE/dP 7 meV per GPa, though a soft crystal's error per GPa can be many times that."}, "notes": ["The remaining notes are on the crystal's structure and ground state.", "r²SCAN puts Cu's and Ag's filled d levels too high, so such a compound's gap is typically 0.6 to 1.1 eV too narrow, and can close."], "structure": {"cell": {"a": 7.675, "b": 6.667, "c": 6.377}, "sites": [["Cu", "2a", 0, 0.1538, 0], ["Cu", "4b", 0.2465, 0.3242, 0.4897], ["P", "2a", 0, 0.8275, 0.4989], ["Se", "2a", 0, 0.1453, 0.6231], ["Se", "2a", 0, 0.8214, 0.1424], ["Se", "4b", 0.2427, 0.6639, 0.6168]], "relaxed_in": "r²SCAN", "starting_structure": "a measured one from the Crystallography Open Database"}, "values": {"gap_slope_with_pressure_meV_per_GPa": 46.6, "gap_slope_with_log_volume_eV": -3.33, "least_direct_gap_slope_with_log_volume_eV": -3.33, "hydrostatic_bulk_modulus_GPa": 71.5}, "ground_state": {"method": "r²SCAN", "program": "dft", "energy_above_hull_meV_per_atom": 0, "band_gap_eV": 0.34, "magnetic_order": "none"}, "notes_on_the_results": {"notes": ["With 1% less and more volume (steps of 0.01 in ln V), and the shape and atoms relaxed, the pressure changes by +0.73 and −0.70 GPa, which is a bulk modulus of 71.5 GPa. Each 1% of volume changes a by 0.38%, b by 0.34% and c by 0.29%.", "The r²SCAN gap changes by +33 meV when squeezed and by −33 meV when stretched, so dE/d ln V is −3.33 eV and dE/dP is 46.6 meV per GPa.", "The gap stays direct, so the least direct gap has nearly the same slope."]}, "run_times": {"this_property": ["r²SCAN relaxation in a fixed cell, 6 runs (16 atoms, 120 k-points): from 51 s (1 step) to 3.2 min (5 steps) on 16 vCPUs, summing to 11 min.", "r²SCAN single point with band energies, 3 runs (16 atoms, 72 k-points, bands at 47 k-points): 15 to 36 s each on 16 vCPUs, summing to 86 s.", "Together these used 3.4 vCPU-hours."]}}